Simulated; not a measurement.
{"molecule": "Mg(NMe2)2", "what": "The cross section and rate for the ionisation of bis(dimethylamido)magnesium by electrons, with its polarisability, in the gas", "formula": "C4H12MgN2", "ligands": {"NMe2": "dimethylamido"}, "about": "Each species is calculated as one molecule in vacuum, in its lowest form found. Molecules are chosen to fill series, and some have never been made.", "series": ["The ions of M(NMe2)2, in the gas", "The ions of Mg(NMe2)X, in the gas", "The ions of MgX2, in the gas", "The ions of MgH₂₋ₙ(NMe2)ₙ, in the gas", "The ions of MgCl₂₋ₙ(NMe2)ₙ, in the gas", "The ions of Mg(NMe2)₂₋ₙ(OH)ₙ, in the gas"], "method": {"structure": "The lowest form found of the neutral, a singlet, from starts that the learned potential OrbMol-v2 proposed. It was relaxed in ωB97X-D3(BJ), in PySCF.", "cross_section": "The binary-encounter-Bethe (BEB) model of Kim and Rudd (Phys. Rev. A 50, 3954), a formula with no fitted constant, on the binding and kinetic energies of Hartree–Fock orbitals from PySCF 2.15.1. Those are in def2-TZVP. The level with the largest share (99%) of the orbital that ωB97X-D3(BJ)'s ion lacks is moved to ωB97M-V's vertical ionisation energy, as is any that lies above that, and the others keep Hartree–Fock's energies, which are often too deep. The rates depend strongly on those levels, so they're rougher than the peak. It's the total over all the ions that a collision gives, but leaves out excitation followed by autoionisation. Orbitals of like energies are listed together. Atoms beyond Ne have that basis uncontracted, and SBKJC core potentials, after Huo and Kim (Chem. Phys. Lett. 319, 576). Ionisation from those cores is left out.", "on_G₀W₀'s_levels": "The same sum, on ωB97X-D3(BJ)'s orbitals in that basis, with their binding energies from PySCF's G₀W₀ (density-fitted, by analytic continuation), and with no level moved. Each estimates a band of the photoelectron spectrum, without spin–orbit coupling, though beyond about 20 eV a real band often breaks up into satellites. Levels that DFT puts deeper than 40 eV only keep DFT's energies, and are marked so. A level's make-up is Löwdin's, in the free atoms' orbitals.", "dipole_and_polarisability": "ωB97M-V without its VV10 term, in PySCF, with all electrons in x2c-TZVPPall and diffuse functions. The polarisability is the electronic part alone, from the dipole in small static fields."}, "checks_against_measurements": ["On 13 measured peak cross sections of main-group molecules (etchants, CO2 and halides of Si, Ga, Ge and Sn), BEB on Hartree–Fock's levels is off by a mean of 1.54 Å² (20.6%), and it misses the limits that were set beforehand (20% in values, 50% in their differences, and 85% of those with the right sign). Its mean signed error is -9.8%, and its largest is 3.71 Å². Its differences between related molecules are 38% off, and 10 of the 11 that are clearly not zero have the right sign. On those 13, BEB on G₀W₀'s levels is off by 22.7%, and misses the limits too. On 7 more (alcohols, oxides of nitrogen and C2H2), which are too few to judge, the two are off by 12.5% and 20.6%, or 16.1% and 19.5% with a rough value for SiMe4.", "The rates, and the cross sections away from the peak, aren't checked.", "On 240 measured photoelectron bands up to 20 eV, of 50 small closed-shell molecules with no metal (matched in order), G₀W₀ is off by a mean of 0.24 eV (1.6%) and at most 1.0 eV, which passes the limit of 3% that was set beforehand. On 58 measured first bands of closed shells, many with heavy atoms, G₀W₀ is off by a mean of 0.15 eV (1.3%) and at most 0.5 eV, which passes the limit of 3% that was set beforehand. Radicals' aren't checked.", "On 16 measured polarisabilities (of hydrides, halides, three metallocenes and OsO4), ωB97M-V is off by a mean of 0.31 Å³ (3.6%), which passes the limit of 6% that was set beforehand, as do its trends. It had no case like this one, so this counts as unchecked."], "vertical_ionisation_energy_eV": {"ωB97M-V": 7.48, "PBE0-D3(BJ)": 7.01, "r²SCAN-D4": 6.72, "B2GP-PLYP-D3(BJ)": 7.46, "CCSD(T)": 7.55}, "Hartree–Fock_orbitals_[binding_eV,kinetic_eV,electrons]": [[8.5, 38.5, 4, "moved to the ionisation energy"], [11.4, 39.9, 2], [12.0, 35.9, 2], [13.3, 34.0, 4], [14.0, 27.2, 4], [15.6, 33.4, 4], [16.2, 26.0, 6], [16.6, 26.6, 2], [21.8, 38.6, 4], [25.2, 36.5, 4], [31.2, 45.9, 4], [305.7, 436.0, 8], [421.6, 601.9, 4]], "BEB_cross_section_Å²": {"8 eV": 0.236, "10 eV": 1.19, "12 eV": 2.09, "15 eV": 3.92, "20 eV": 7.98, "30 eV": 13.8, "50 eV": 18.5, "70 eV": 19.4, "100 eV": 18.7, "200 eV": 14.6, "500 eV": 8.48, "1000 eV": 5.11}, "its_peak": {"eV": 70, "Å²": 19.4}, "BEB_rate_coefficient_for_Maxwellian_electrons_m³_per_s": {"kT = 2 eV": {"value": 1.3e-15, "with_the_methods'_highest_and_lowest_ionisation_energies": [1.2e-15, 2.1e-15]}, "kT = 3 eV": {"value": 6.8e-15, "with_the_methods'_highest_and_lowest_ionisation_energies": [6.6e-15, 9.5e-15]}, "kT = 5 eV": {"value": 3.3e-14, "with_the_methods'_highest_and_lowest_ionisation_energies": [3.3e-14, 4.1e-14]}, "kT = 10 eV": {"value": 1.5e-13, "with_the_methods'_highest_and_lowest_ionisation_energies": [1.5e-13, 1.6e-13]}}, "on_G₀W₀'s_levels": {"G₀W₀_levels_[binding_eV,kinetic_eV,electrons,make-up]": [[7.8, 39.2, 4, "76% N 2p"], [10.6, 41.5, 2, "59% N 2p"], [11.2, 36.4, 2, "46% N 2p"], [12.6, 34.5, 4, "51% C 2p, 33% H 1s"], [13.4, 27.8, 4, "59% C 2p, 39% H 1s"], [14.6, 34.6, 4, "49% C 2p, 28% N 2p"], [15.0, 25.8, 4, "54% C 2p, 27% H 1s"], [15.4, 26.9, 4, "50% C 2p, 24% H 1s"], [19.5, 39.8, 4, "31% H 1s, 25% C 2p"], [22.4, 37.6, 4, "48% C 2s, 33% H 1s"], [26.6, 46.6, 4, "42% N 2s, 29% C 2s"], [279.7, 435.6, 8, "99% C 1s", "DFT's"], [390.6, 601.4, 4, "100% N 1s", "DFT's"]], "BEB_cross_section_Å²": {"8 eV": 0.0959, "10 eV": 0.963, "12 eV": 1.97, "15 eV": 4.11, "20 eV": 8.78, "30 eV": 15.2, "50 eV": 20.1, "70 eV": 20.9, "100 eV": 20.1, "200 eV": 15.6, "500 eV": 9.04, "1000 eV": 5.44}, "its_peak": {"eV": 70, "Å²": 20.9}, "BEB_rate_coefficient_for_Maxwellian_electrons_m³_per_s": {"kT = 2 eV": 1.1e-15, "kT = 3 eV": 6.7e-15, "kT = 5 eV": 3.5e-14, "kT = 10 eV": 1.6e-13}, "agreement": "Its first level, at 7.76 eV, is 4% above ωB97M-V's vertical ionisation energy. Its peak is 8% above that on Hartree–Fock's levels, and its rate at kT = 3 eV is 1% below theirs."}, "in_ωB97M-V": {"dipole_moment_D": 0.0, "mean_polarisability_Å³": 14.4}, "atoms_in_ωB97X-D3(BJ)_Å": "Mg 0.000 0.000 0.000; C -0.507 -0.299 -2.908; N 0.431 -0.368 -1.808; C 1.746 -0.756 -2.274; H -1.513 -0.004 -2.559; H -0.619 -1.274 -3.430; H -0.203 0.440 -3.679; H 2.162 -0.039 -3.013; H 1.744 -1.753 -2.765; H 2.467 -0.811 -1.439; C -0.904 -0.618 2.756; N -0.430 0.368 1.808; C -0.330 1.673 2.426; H -0.229 -0.723 3.632; H -0.984 -1.617 2.290; H -1.909 -0.369 3.159; H -1.307 2.034 2.814; H 0.374 1.681 3.286; H 0.031 2.431 1.708", "run_times": ["ωB97X-D3(BJ) relaxations of a neutral species, with its vibrations, and its single points in four functionals and with spin–orbit coupling, and its ions at that structure, its Hartree–Fock orbitals and its dipole in small fields, in PySCF (19 atoms): 786 s on 8 vCPUs (AMD EPYC).", "ωB97X-D3(BJ) single points of a neutral and its cation, with the neutral's Hartree–Fock orbitals and G0W0 levels, in PySCF (19 atoms): 86 s on 8 vCPUs (AMD EPYC)."]}